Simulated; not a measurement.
{"formula": "ZrP2O7", "space_group": "Pnnm", "property": "Seebeck coefficient against doping and temperature", "of": {"carriers": "holes"}, "method": {"name": "Boltzmann equation at a constant relaxation time, on r²SCAN's bands with spin–orbit coupling", "program": "The DFT code and BoltzTraP2 26.3.1", "known_error": "In our only tests with gaps over 1 eV in r²SCAN, on three oxides and TiCoSb, whose gaps reach 2.2 eV, it fell short of all 14 measured coefficients, typically by a third. Our checks add no k-points between the lines that a note describes, so a value can occasionally be off by several times what they show, above all where many bands cross near an edge, as in a supercell."}, "notes": ["Each mass is that of one parabolic band with as many holes and the same conductivity or Seebeck coefficient.", "The values without an axis are for grains of all orientations side by side.", "While one sign of carrier conducts, the coefficient depends on how the relaxation time changes with energy, and not on its length. The second set of values has scattering in proportion to the density of states, which in doped crystals missed measurements by more, nearly always falling short, and sometimes had the wrong sign.", "Doping only moves the Fermi level in the static crystal's bands, which is crude at 10²¹ per cm³. Phonon drag and polarons are left out, and whether the crystal can be so doped or so heated isn't calculated.", "The remaining notes are on the crystal's structure and ground state.", "A real form can lie above another if it is made at high pressure or temperature. DFT can also misrank two forms, as r²SCAN puts rutile above anatase, and hcp Co above bcc.", "The gap in r²SCAN is typically 20 to 30% too narrow, by our tests."], "caution": "Some of these results are doubtful; see the notes after them.", "structure": {"cell": {"a": 6.797, "b": 8.482, "c": 5.442}, "sites": [["Zr", "2a", 0, 0, 0], ["P", "4g", 0.1889, 0.3932, 0], ["O", "2c", 0, 0.5, 0], ["O", "4g", 0.1189, 0.2242, 0], ["O", "8h", 0.198, 0.933, 0.2691]], "relaxed_in": "r²SCAN", "starting_structure": "a measured one from the Crystallography Open Database"}, "values": {"net_doping_per_cm3": [1e+18, 1e+19, 1e+20, 1e+21], "seebeck_coefficient_microvolt_per_K": {"300 K": [651, 453, 262, 109], "600 K": [749, 551, 354, 168], "900 K": [796, 597, 400, 206]}, "seebeck_coefficient_with_scattering_by_density_of_states_microvolt_per_K": {"300 K": [582, 384, 191, 58], "600 K": [682, 484, 288, 117], "900 K": [738, 540, 343, 156]}, "seebeck_coefficient_by_axis_microvolt_per_K": {"a": {"300 K": [649, 452, 260, 106], "600 K": [760, 561, 365, 186], "900 K": [823, 625, 427, 239]}, "b": {"300 K": [628, 430, 236, 74], "600 K": [718, 520, 324, 144], "900 K": [784, 585, 388, 204]}, "c": {"300 K": [662, 465, 275, 121], "600 K": [758, 559, 362, 171], "900 K": [793, 594, 396, 198]}}, "conductivity_over_relaxation_time_1e18_per_ohm_m_s": {"300 K": [0.01, 0.1, 1.0, 8.8], "600 K": [0.0085, 0.085, 0.84, 7.7], "900 K": [0.0071, 0.07, 0.7, 6.5]}, "conductivity_over_relaxation_time_by_axis_1e18_per_ohm_m_s": {"a": {"300 K": [0.0045, 0.045, 0.44, 3.8], "600 K": [0.0038, 0.037, 0.37, 3.4], "900 K": [0.0034, 0.034, 0.34, 3.3]}, "b": {"300 K": [0.0089, 0.088, 0.85, 5.7], "600 K": [0.0058, 0.057, 0.56, 4.4], "900 K": [0.0043, 0.043, 0.42, 3.7]}, "c": {"300 K": [0.018, 0.17, 1.7, 17], "600 K": [0.016, 0.16, 1.6, 15], "900 K": [0.013, 0.13, 1.3, 13]}}, "fermi_level_below_the_valence_band_top_eV": {"300 K": [-0.13, -0.07, 0.0, 0.09], "600 K": [-0.32, -0.2, -0.08, 0.06], "900 K": [-0.54, -0.36, -0.18, 0.01]}, "conductivity_mass_in_electron_masses": {"300 K": [2.7, 2.7, 2.8, 3.2], "600 K": [3.3, 3.3, 3.3, 3.7], "900 K": [4.0, 4.0, 4.0, 4.3]}, "seebeck_mass_in_electron_masses": {"300 K": [3.4, 3.4, 3.5, 4.0], "600 K": [3.6, 3.6, 3.6, 3.6], "900 K": [3.5, 3.5, 3.5, 3.4]}, "highest_power_factor_over_relaxation_time_1e10_W_per_m_K2_s": {"300 K": 11, "600 K": 22, "900 K": 28}, "doping_at_that_power_factor_per_cm3": {"300 K": 7e+20, "600 K": 1e+21, "900 K": 1e+21}, "seebeck_coefficient_at_that_power_factor_microvolt_per_K": {"300 K": 129, "600 K": 168, "900 K": 206}, "gap_of_these_bands_eV": 4.9}, "ground_state": {"method": "r²SCAN", "program": "dft", "energy_above_hull_meV_per_atom": 19, "magnetic_order": "none"}, "notes_on_the_results": {"notes": ["The bands have a gap of 4.90 eV, against a gap of 4.90 eV without spin–orbit coupling.", "Within 0.3 eV of their top, the valence bands have maxima at Γ (one valley), at the zone-boundary point k = (0.5, 0.5, 0) (one valley, 0.08 eV lower) and at the zone-boundary point k = (0.5, 0, 0) (one valley, shared by 2 bands, 0.22 eV lower). Here k is in the reciprocal axes of the conventional cell. Valleys with a barrier of under 15 meV between them count as one. Where two bands cross, the interpolation can make the crossing look like a valley.", "The sums count the calculated bands' states within 1.2 eV of the band edges, with BoltzTraP2's limit on the Fermi function's argument (fd._FD_XMAX) set to 60. For the second set, our script finds the mean squared velocity at each energy in bins of 0.005 meV, on up to eight randomly shifted k-meshes.", "BoltzTraP2 interpolated the bands from 224 k-points that symmetry leaves distinct, and misses further points near the edges by about 1 meV. The crystal's lattice planes lie up to 8.5 Å apart, so each k-point near a band edge was put on a line of 12 across the zone, at right angles to those planes. As a check, the sums were repeated with lines of half as many, and with a Fourier series that is smoother from one line to the next, each time with other random shifts. That changes the given tables of Seebeck coefficients and conductivities by 3% or less, with a coefficient's size taken as at least 86 μV/K and at most 500.", "The highest power factor is sought among the dopings of 10¹⁷ to 10²¹ per cm³ that give the coefficient the carriers' own sign, and leave the Fermi level within 0.5 eV of the gap. At 600 and 900 K it is still rising at one of those limits.", "The remaining notes are on the crystal's structure and ground state.", "Its volume ends 6% larger than in the measured structure from which it began, which is beyond the usual error.", "The crystal lies 19 meV per atom above another structure of this formula, one built by analogy with a form of HfP₂O₇, in space group P2_1/c."]}, "run_times": {"this_property": ["r²SCAN+SOC single point with band energies, 2 runs (20 atoms, 36 k-points): 17 s (bands at 30 k-points) and 37 s (bands at 75 k-points) on 16 vCPUs (AMD EPYC).", "r²SCAN+SOC single point with band energies (20 atoms, 36 k-points, bands at 149 k-points): 2.0 min on 16 vCPUs (Intel Xeon).", "BoltzTraP2, band interpolation and Boltzmann transport, 3 runs (20 atoms, 16 bands): from 19 s to 21 s (both of those: 224 irreducible k-points) on 4 vCPUs (AMD EPYC), summing to 60 s.", "BoltzTraP2, band interpolation and search for valleys (20 atoms, 16 bands, 81 irreducible k-points): 2 s on 4 vCPUs (AMD EPYC).", "Together these used 51 vCPU-minutes."]}}